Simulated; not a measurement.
{"formula": "ZnInF3", "space_group": "Pm-3m", "property": "elastic stiffness", "method": {"name": "r²SCAN, from the stresses under strains of about 1% with the atoms relaxed, at 0 K", "program": "dft", "known_error": "In our tests of r²SCAN on semiconductors and insulators without moments, the bulk modulus was typically 6% from the measured one (167 crystals), and the shear modulus 4%, mostly too high (57)."}, "notes": ["The constants are the independent ones, in Voigt's notation.", "The first three moduli are a polycrystal's, as Hill's means of Reuss's and Voigt's bounds, and they give the sound speeds and the Debye temperature. The hydrostatic bulk modulus is a single crystal's, in the limit of zero pressure. The minimum conductivity is Cahill's estimate of what vibrations alone would carry in the same solid fully disordered, at high temperature, and isn't the crystal's.", "An elastically stable crystal can still have unstable vibrations.", "The remaining notes are on the crystal's structure and ground state.", "The gap of a halide in r²SCAN is typically 25 to 35% too narrow, by our tests."], "values": {"bulk_modulus_GPa": 85.8, "shear_modulus_GPa": 30.8, "young_modulus_GPa": 82.5, "poisson_ratio": 0.34, "elastically_stable": true, "elastic_constants_GPa": {"C11": 125, "C12": 66.0, "C44": 31.5}, "density_g_per_cm3": 5.65, "hydrostatic_bulk_modulus_GPa": 85.8, "bulk_modulus_bounds_GPa": [85.8, 85.8], "shear_modulus_bounds_GPa": [30.8, 30.8], "universal_anisotropy_index": 0.0, "bulk_over_shear_modulus": 2.79, "young_moduli_along_x_y_z_GPa": [79.9, 79.9, 79.9], "linear_compressibilities_along_x_y_z_per_TPa": [3.89, 3.89, 3.89], "longitudinal_sound_speed_km_per_s": 4.74, "transverse_sound_speed_km_per_s": 2.33, "mean_sound_speed_km_per_s": 2.62, "debye_temperature_K": 324, "minimum_lattice_thermal_conductivity_W_per_m_K": 0.9}, "structure": {"cell": {"a": 4.116}, "sites": [["Zn", "1a", 0, 0, 0], ["In", "1b", 0.5, 0.5, 0.5], ["F", "3d", 0.5, 0, 0]], "relaxed_in": "r²SCAN", "starting_structure": "a calculated one from the Alexandria database"}, "ground_state": {"method": "r²SCAN", "program": "dft", "energy_above_hull_meV_per_atom": 68, "magnetic_order": "none"}, "run_times": {"this_property": ["r²SCAN relaxation in a fixed cell for the elastic constants, 2 runs (5 atoms, 256 k-points, 1 step): 8 s each on 4 vCPUs (Intel Xeon)."]}}